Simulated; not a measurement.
{"material": "amorphous Ti₃₆Hf₃₂Nb₃₂ oxide", "family": "optical oxide films and glasses", "design": {"base": "Ti", "second": "Nb", "second_percent": 32, "third": "Hf", "third_percent": 32, "fourth": null, "fourth_percent": 0}, "nominal_atomic_percent": {"Hf": 10.13, "Nb": 10.13, "O": 68.35, "Ti": 11.39}, "method": "One cell of this glass, which learned potentials quenched from the melt and DFT then relaxed. One cell's values scatter about the glass's. Springs kept the hot anions from pairing. So fast a quench leaves more disorder than a real glass has, and the composition may really crystallise or unmix. VASP then calculated the cells in r²SCAN+rVV10 at one k-point, without spin. A cell counts as relaxed if no force is over 0.15 eV/Å. A learned potential proposes how the ions follow a strain or a field, and directions in which it slides are pinned. That can leave one cell's modulus a fifth too high. The moduli are Voigt's averages, an upper bound. Neighbours are counted within 1.32 times the cation's usual distance to its three nearest anions, and their means are over the cations. The mean bond length averages each kind of bond's median. The formation energy is from the elements' crystals and molecules, whose runs had their own cutoff and k-meshes, with no correction. The electrons' responses are plain r²SCAN's. The spectrum is of independent electrons on a finer mesh, with the empty bands raised by HSE06's shift. Tauc's line is fitted where α is 30,000 to 200,000 per cm, and no gap is given where it ends well below the cells' lowest transitions. The index is at 633 nm, from ε∞ in a finite field, with that spectrum's dispersion.", "check_against_measurements": {"summary": "Against measurements on dense films and bulk glasses of oxides and oxynitrides, this method's mean error, and its root-mean-square error in a change, were: density 1% low and 5% (45 cases); Young's modulus 18% low and 21% (29 cases); index 1% high and 3% (34 cases); dielectric constant κ 3% low and 37% (76 cases); Tauc gap 13% low and 23% (31 cases, and 1 with no value). Over amorphous materials of all sorts, they were 1% high and 2% for 50 bond lengths, and 1% high and 13% for 53 coordination numbers. No formation energy or thermal conductivity was compared.", "properties": {"density": {"bar": "met", "least_change_taken_as_resolved": "12%"}, "Young's modulus": {"bar": "missed, with an error in a change of 21% (23% among films), against a bar of 11% and 64% for predicting no change", "least_change_taken_as_resolved": "26%"}, "refractive index": {"bar": "missed, with an error in a change of 4.1% among films, against a bar of 3.5% and 19% for predicting no change", "least_change_taken_as_resolved": "7%"}, "dielectric constant κ": {"bar": "missed, with an error in a change of 37% (45% among films), against a bar of 15% and 90% for predicting no change", "least_change_taken_as_resolved": "57%"}, "Tauc gap": {"bar": "missed, with an error in a change of 23%, against a bar of 9% and 39% for predicting no change", "least_change_taken_as_resolved": "26%"}, "mean bond length": {"bar": "missed, with an error in a change of 2.7% among films, against a bar of 2% and 22% for predicting no change", "least_change_taken_as_resolved": "4%"}, "mean coordination number": {"bar": "missed, with an error in a change of 13% (15% among films), against a bar of 10% and 69% for predicting no change", "least_change_taken_as_resolved": "17%"}}}, "atoms_in_the_cell": {"Hf": 10, "Nb": 10, "O": 67, "Ti": 11}, "density_g_per_cm3": 5.368, "mean_coordination": 5.548, "mean_bond_length_angstrom": 1.999, "formation_energy_ev_per_atom": -3.247, "static_dielectric_constant": 18.43, "refractive_index": 2.119, "tauc_gap_ev": 4.353, "electronic_dielectric_constant": 4.287, "hse06_gap_between_levels_at_gamma_ev": 4.327, "failures": ["It gave no elastic constants. They came out unstable, which this method's noise can cause."], "structure_from_the_learned_potential": {"cubic_cell_side_angstrom": 11.008, "positions_angstrom": {"Hf": [[5.324, 6.041, 5.903], [10.536, 6.097, 8.445], [0.268, 8.717, 10.502], [5.816, 3.766, 1.902], [6.475, 10.437, 0.912], [4.829, 0.209, 8.81], [8.121, 5.332, 4.292], [0.167, 6.465, 4.783], [3.299, 2.829, 4.924], [3.261, 5.835, 2.786]], "Nb": [[9.71, 8.985, 7.02], [6.555, 8.889, 4.527], [6.442, 8.619, 7.855], [0.454, 5.904, 1.154], [1.179, 9.927, 4.019], [5.797, 1.181, 4.032], [5.11, 7.003, 0.264], [9.257, 8.56, 2.304], [0.354, 3.412, 5.798], [2.476, 4.953, 7.399]], "O": [[3.598, 7.651, 1.615], [4.6, 8.995, 8.595], [7.912, 8.664, 6.398], [0.337, 10.62, 10.893], [6.796, 6.806, 4.577], [2.129, 2.989, 6.658], [3.507, 9.536, 4.354], [3.907, 6.741, 4.43], [2.08, 8.718, 9.85], [7.566, 4.907, 2.449], [9.999, 4.637, 5.011], [8.449, 9.712, 1.135], [7.612, 1.969, 6.628], [10.986, 7.889, 1.382], [5.281, 8.32, 6.01], [1.008, 0.536, 8.304], [4.15, 4.377, 6.29], [3.559, 6.698, 6.968], [1.563, 2.446, 10.723], [1.223, 6.085, 2.971], [8.483, 7.086, 1.243], [5.493, 2.091, 8.458], [2.412, 9.043, 7.027], [8.247, 9.063, 3.807], [6.041, 6.517, 7.689], [6.353, 10.68, 5.097], [10.877, 9.805, 5.924], [1.628, 6.514, 8.251], [5.674, 8.938, 2.925], [6.783, 4.535, 5.745], [5.035, 5.634, 1.74], [10.324, 8.288, 8.792], [8.744, 5.761, 7.496], [6.606, 5.916, 10.705], [9.257, 10.627, 7.887], [0.397, 4.452, 7.666], [9.493, 6.807, 3.695], [6.468, 2.882, 3.564], [2.016, 10.011, 2.363], [4.474, 10.505, 1.267], [6.582, 10.436, 8.092], [1.698, 0.394, 5.12], [3.241, 0.336, 10.021], [7.604, 7.873, 9.022], [5.105, 2.12, 5.737], [2.223, 5.021, 0.923], [1.269, 2.879, 4.299], [0.387, 6.475, 10.383], [10.559, 7.192, 6.548], [6.697, 0.565, 2.487], [3.605, 0.409, 7.23], [4.023, 1.314, 3.621], [7.154, 3.413, 0.387], [10.078, 4.793, 1.289], [5.939, 8.605, 0.14], [9.041, 5.487, 9.938], [10.557, 9.802, 3.18], [10.329, 2.039, 6.523], [3.972, 6.745, 9.887], [6.826, 4.039, 8.583], [3.894, 4.06, 3.431], [1.466, 8.1, 4.65], [3.073, 4.216, 9.041], [1.569, 5.241, 5.559], [6.287, 0.747, 10.456], [4.396, 3.137, 0.556], [8.574, 2.047, 9.255]], "Ti": [[8.243, 5.44, 0.632], [2.878, 3.655, 10.781], [3.274, 8.217, 5.535], [6.215, 3.054, 6.903], [6.912, 2.503, 9.81], [7.496, 5.812, 8.727], [1.52, 0.725, 10.063], [3.038, 7.871, 8.599], [9.016, 1.37, 7.629], [3.772, 9.379, 2.363], [1.966, 10.906, 6.908]]}}, "structure_relaxed_by_dft": {"cubic_cell_side_angstrom": 11.008, "positions_angstrom": {"Hf": [[5.309, 6.055, 5.907], [10.526, 6.09, 8.444], [0.234, 8.707, 10.491], [5.813, 3.781, 1.928], [6.465, 10.441, 0.982], [4.869, 0.204, 8.866], [8.104, 5.311, 4.304], [0.169, 6.429, 4.763], [3.308, 2.879, 4.912], [3.266, 5.874, 2.764]], "Nb": [[9.678, 8.92, 6.964], [6.551, 8.88, 4.527], [6.417, 8.637, 7.86], [0.457, 5.883, 1.139], [1.138, 9.909, 4.044], [5.813, 1.205, 4.093], [5.12, 7.01, 0.25], [9.274, 8.536, 2.319], [0.351, 3.376, 5.804], [2.458, 4.95, 7.396]], "O": [[3.598, 7.665, 1.61], [4.591, 9.026, 8.606], [7.862, 8.642, 6.391], [0.329, 10.617, 10.867], [6.774, 6.8, 4.569], [2.133, 2.963, 6.662], [3.502, 9.541, 4.369], [3.894, 6.755, 4.43], [2.052, 8.709, 9.843], [7.547, 4.932, 2.448], [9.988, 4.619, 5.008], [8.42, 9.668, 1.16], [7.619, 1.913, 6.58], [0.006, 7.881, 1.376], [5.264, 8.32, 6.017], [1.047, 0.556, 8.311], [4.098, 4.425, 6.257], [3.533, 6.723, 6.964], [1.58, 2.462, 10.719], [1.223, 6.091, 2.964], [8.543, 7.049, 1.217], [5.533, 2.092, 8.484], [2.401, 9.082, 7.038], [8.249, 9.051, 3.824], [6.017, 6.525, 7.703], [6.325, 10.661, 5.122], [10.704, 9.717, 5.735], [1.62, 6.511, 8.261], [5.69, 8.965, 2.898], [6.773, 4.542, 5.769], [5.042, 5.656, 1.726], [10.312, 8.257, 8.774], [8.724, 5.843, 7.475], [6.613, 5.938, 10.686], [9.307, 10.572, 7.869], [0.392, 4.443, 7.643], [9.476, 6.798, 3.699], [6.486, 2.91, 3.595], [2.01, 10.017, 2.393], [4.456, 10.562, 1.303], [6.618, 10.455, 8.092], [1.655, 0.341, 5.175], [3.251, 0.312, 10.041], [7.587, 7.892, 9.031], [5.111, 2.19, 5.758], [2.242, 5.038, 0.912], [1.281, 2.857, 4.3], [0.36, 6.463, 10.378], [10.599, 7.174, 6.537], [6.701, 0.595, 2.534], [3.73, 0.435, 7.217], [4.04, 1.34, 3.656], [7.16, 3.445, 0.391], [10.086, 4.75, 1.266], [5.898, 8.641, 0.133], [9.037, 5.465, 9.907], [10.556, 9.808, 3.099], [10.319, 2.007, 6.534], [3.968, 6.755, 9.875], [6.867, 4.034, 8.578], [3.927, 4.1, 3.413], [1.456, 8.09, 4.662], [3.089, 4.219, 9.024], [1.564, 5.206, 5.537], [6.295, 0.739, 10.491], [4.417, 3.151, 0.551], [8.581, 2.007, 9.241]], "Ti": [[8.265, 5.406, 0.62], [2.9, 3.662, 10.774], [3.26, 8.226, 5.543], [6.273, 3.037, 6.928], [6.937, 2.5, 9.826], [7.479, 5.837, 8.725], [1.53, 0.728, 10.078], [3.027, 7.868, 8.61], [9.004, 1.302, 7.619], [3.757, 9.4, 2.367], [2.08, 10.961, 6.954]]}}, "run_times": ["melt and quench on the learned potential PET-MAD-S 1.6 (with VASP's single points, to correct its pressure), 6 runs (98 to 101 atoms): 7,208 to 10,035 s each on 4 vCPUs (AMD EPYC).", "r²SCAN+rVV10 relaxation in VASP, 6 runs (98 to 101 atoms): 419 to 1,645 s each on 16 vCPUs (AMD EPYC, Intel Xeon).", "r²SCAN response to a field in VASP, 4 runs (98 to 101 atoms): 1,884 to 4,020 s each on 16 vCPUs (AMD EPYC).", "r²SCAN+rVV10 force constants in VASP, 4 runs (98 to 101 atoms): 965 to 1,736 s each on 16 vCPUs (AMD EPYC).", "r²SCAN+rVV10 elastic constants in VASP, 5 runs (98 to 101 atoms): 1,101 to 1,565 s each on 16 vCPUs (AMD EPYC).", "HSE06 levels in VASP, 4 runs (98 to 101 atoms): 274 to 378 s each on 16 vCPUs (AMD EPYC).", "r²SCAN optical spectrum in VASP, 4 runs (98 to 101 atoms): 695 to 952 s each on 16 vCPUs (AMD EPYC, Intel Xeon).", "r²SCAN+rVV10 elastic constants in VASP, with no result: 2,477 s on 16 vCPUs (AMD EPYC)."]}